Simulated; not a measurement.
{"formula": "YScRh2", "space_group": "Fm-3m", "property": "optical response and colour of a metal", "method": {"name": "r²SCAN", "program": "dft", "known_error": "In our tests on 21 metals, its reflectance near 633 nm missed the measured one by 4 percentage points in the median, but by 19 to 28 in copper, TiN and AuAl₂, and in an earlier test by 38 in VN."}, "notes": ["The spectrum is that of independent particles, without local fields or spin–orbit coupling. The free electrons' damping isn't calculated, but taken as 0.1 eV. The transitions between bands are smeared by 0.1 eV, and their lifetimes, which would smooth peaks and dips, are left out.", "A reflectance is a flat surface's at normal incidence, and the colour is that of its mirror reflection in daylight. They and ε are means over polarisations. The film is free-standing and has that mean ε, and the sunlight is AM1.5G. The sphere is far smaller than the wavelength, and a value for a range is a mean over photon energy. The dip is the lowest clear local minimum from 390 to 750 nm, and its place is only rough.", "The lowest plasmon is taken as the first energy at which ε₁ rises through zero with an ε₂ under 2, or under 5 if that zero is sharp. The strongest peak of energy loss can lie far higher. Over 8 eV ε₁ often grazes zero, so the plasmon can be many eV wide, and another zero could have counted. Its energy hasn't been tested against measurement."], "structure": {"cell": {"a": 6.635}, "sites": [["Y", "4a", 0, 0, 0], ["Sc", "4b", 0.5, 0.5, 0.5], ["Rh", "8c", 0.25, 0.25, 0.25]], "relaxed_in": "r²SCAN", "starting_structure": "a calculated one from the Alexandria database"}, "values": {"unscreened_plasma_energy_of_free_electrons_eV": 4.85, "lowest_plasmon_eV": 11.37, "interband_onset_eV": null, "reflectance_percent": {"450 nm": 28, "550 nm": 47, "633 nm": 53, "650 nm": 55}, "permittivity_at_633_nm": {"ε1": -4.1, "ε2": 10}, "dip_in_reflectance": {"wavelength_nm": 430, "reflectance_percent": 28}, "interband_ε2": {"0.5 eV": 83, "0.75 eV": 41, "1 eV": 32, "1.25 eV": 19, "1.5 eV": 14, "2 eV": 9.8, "3 eV": 6.6, "5 eV": 11}, "plasmonic_quality_−ε1/ε2_at_633_nm": 0.4, "colour_CIELAB": {"L*": 73, "a*": 2, "b*": 20, "C*": 20}, "sunlight_absorbed_by_an_opaque_piece_percent": 41, "daylight_through_a_10_nm_film_percent": 44, "absorption_of_a_small_sphere_in_water_um2_per_um3": {"400 to 700 nm": 23, "700 to 1350 nm": 6.4}, "mean_interband_ε2_from_800_to_2500_nm": 33}, "ground_state": {"method": "r²SCAN", "program": "dft", "energy_above_hull_meV_per_atom": 42, "magnetic_order": "none"}, "notes_on_the_results": {"notes": ["The mean ε₁ first rises through zero at 2.45 eV, but with an ε₂ of 7.1 that is too damped to count as a plasmon. The lowest zero that is sharp, or has little loss, is the plasmon at 11.37 eV.", "Up to 8 eV, the mean ε₂ of the transitions between bands has a local peak of 18 at 4.2 eV. It is already over 1 at 0.3 eV, the lowest energy that is looked at, so no onset is given. A clear window, in which it stays under 1 just above the plasmon, is looked for only where the plasmon lies under 5 eV.", "Between 0.5 and 5 eV, a small sphere of it in water absorbs with its most prominent peak at 2.36 eV, where its cross-section for each volume is 31 μm² per μm³ and ε is −1.1 + 7.4i. By 5 eV that cross-section has risen further, to 49. The sphere's plasmon needs ε₁ near −3.5 and a small ε₂."]}, "run_times": {"this_property": ["r²SCAN single point with independent-particle optics (4 atoms, 9×9×9 k-mesh, 73 bands, k·p interpolation between the k-points): 31 s on 4 vCPUs (Intel Xeon)."]}}